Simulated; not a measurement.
{"formula": "Sr2Rh4AgSn3", "space_group": "P-4m2", "property": "optical response and colour of a metal", "method": {"name": "r²SCAN", "program": "dft", "known_error": "In our tests on 21 metals, its reflectance near 633 nm missed the measured one by 4 percentage points in the median, but by 19 to 28 in copper, TiN and AuAl₂, and in an earlier test by 38 in VN."}, "notes": ["The spectrum is that of independent particles, without local fields or spin–orbit coupling. The free electrons' damping isn't calculated, but taken as 0.1 eV. The transitions between bands are smeared by 0.1 eV, and their lifetimes, which would smooth peaks and dips, are left out.", "A reflectance is a flat surface's at normal incidence, and the colour is that of its mirror reflection in daylight. They and ε are means over polarisations. The film is free-standing and has that mean ε, and the sunlight is AM1.5G. The sphere is far smaller than the wavelength, and a value for a range is a mean over photon energy.", "The lowest plasmon is taken as the first energy at which ε₁ rises through zero with an ε₂ under 2, or under 5 if that zero is sharp. The strongest peak of energy loss can lie far higher. Over 8 eV ε₁ often grazes zero, so the plasmon can be many eV wide, and another zero could have counted. Its energy hasn't been tested against measurement."], "values": {"unscreened_plasma_energy_of_free_electrons_eV": 3.23, "least_unscreened_plasma_energy_over_polarisations_eV": 2.62, "polarisation_of_plasmon_and_onset": "across c", "lowest_plasmon_eV": 12.13, "interband_onset_eV": null, "reflectance_percent": {"450 nm": 50, "550 nm": 53, "633 nm": 54, "650 nm": 55}, "permittivity_at_633_nm": {"ε1": -3.2, "ε2": 15}, "interband_ε2": {"0.5 eV": 65, "0.75 eV": 56, "1 eV": 35, "1.25 eV": 29, "1.5 eV": 19, "2 eV": 15, "3 eV": 9.6, "5 eV": 4.1}, "plasmonic_quality_−ε1/ε2_at_633_nm": 0.21, "colour_CIELAB": {"L*": 78, "a*": 0, "b*": 3, "C*": 3}, "sunlight_absorbed_by_an_opaque_piece_percent": 41, "daylight_through_a_10_nm_film_percent": 31, "width_of_hyperbolic_range_eV": 0.0, "absorption_of_a_small_sphere_in_water_um2_per_um3": {"400 to 700 nm": 22, "700 to 1350 nm": 6.0}, "mean_interband_ε2_from_800_to_2500_nm": 40}, "structure": {"cell": {"a": 4.473, "c": 10.884}, "sites": [["Sr", "2g", 0, 0.5, 0.252], ["Rh", "1a", 0, 0, 0], ["Rh", "1b", 0.5, 0.5, 0], ["Rh", "2g", 0, 0.5, 0.6359], ["Ag", "1c", 0.5, 0.5, 0.5], ["Sn", "1d", 0, 0, 0.5], ["Sn", "2g", 0, 0.5, 0.8748]], "relaxed_in": "r²SCAN", "starting_structure": "a calculated one from the Alexandria database"}, "ground_state": {"method": "r²SCAN", "program": "dft", "energy_above_hull_meV_per_atom": 30, "magnetic_order": "none"}, "notes_on_the_results": {"notes": ["The free electrons' plasma energy is 3.23 eV (3.5 across c and 2.6 along c). The plasmon is given for light polarised across c, where the crystal conducts best. That polarisation's ε₁ first rises through zero at 4.70 eV, but with an ε₂ of 3.4 that is too damped to count as a plasmon. With such a loss a zero counts only if its width is under a fifth of its energy, and this one's width is 2.07 eV. The lowest zero that is sharp, or has little loss, is the plasmon at 12.13 eV.", "For light polarised across c, the ε₂ of the transitions between bands is already over 1 at 0.3 eV, the lowest energy that is looked at, so no onset is given. A clear window, in which it stays under 1 just above the plasmon, is looked for only where the plasmon lies under 5 eV.", "At 633 nm, depending on the polarisation, it reflects 51% across c and 60% along c, a contrast of 8 points by the unrounded values.", "Between 0.5 and 5 eV, a small sphere of it in water absorbs with its most prominent peak at 4.12 eV, where its cross-section for each volume is 77 μm² per μm³ and ε is −1.7 + 4.2i for the polarisation that absorbs most. The sphere's plasmon needs ε₁ near −3.5 and a small ε₂.", "From 4.70 eV to 5.74 eV, ε₁ is negative for one polarisation and positive for another, and that is the widest of several such stretches. But to count as hyperbolic it has to be larger in size than ε₂ in both, and no such range is 0.05 eV wide. Within that stretch it comes nearest at 5.08 eV, where ε is 1.1 + 3.7i across c and −0.77 + 5.1i along c."]}, "run_times": {"this_property": ["r²SCAN single point with independent-particle optics (10 atoms, 294 k-points, 147-point k-mesh for the optics, 170 bands, k·p interpolation between the k-points): 2.0 min on 4 vCPUs (AMD EPYC)."]}}